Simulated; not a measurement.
{"series": "Quadrupole couplings: single H atoms in oxygen vacancies in amorphous In–Ga–Zn oxides with In:Zn = 2:1", "what_changes": "Ga's share of the cations, and the rate of cooling where the members' names differ in it", "about": "These values are gathered from the members' own records, and the series may have further members that aren't given here. A pair of members is compared in the methods that have both. The methods disagree on it if two put it in opposite orders, each by more than any stated margin, and it's otherwise too close to tell if one is within that margin. Signs are counted likewise. A percentage is null where the mean size is within the margin. Agreement between methods doesn't show that they're right.", "quantities": [{"quantity": "the mean over a film of the size of ²H's C_Q at an H on metal at charge +1, in MHz", "methods_and_checks": ["Plane-wave PAW DFT in VASP 6.6.1, with the potentials In_d, Ga_d_GW, Zn, O and H, at 450 eV, in a periodic amorphous cell of about 72 metal atoms, made self-consistent at the one k-point (¼, ¼, ¼). Each run begins with a rough one in PBEsol, which in a charged cell gives a BRMIX warning, as it starts from neutral atoms. Every run is a single point at a structure that r²SCAN relaxed in our DFT code, in a cell that a learned potential had quenched. A defect's structure is a minimum from a search about one site. It needn't be the lowest there, nor its charge the stable one. The cell has one defect for about 100 O, and a uniform background cancels any charge. Its O are matched to the perfect film's by the least movement, which also names any vacant site, and a distance from the defect is from the nearest of that site and its H. r²SCAN and LAK are meta-GGAs, and HSE06 is a screened hybrid. A quadrupole coupling, as NMR sees it, is C_Q = eQV_zz/h, where V_zz is the largest principal value in size of the electric field gradient at the nucleus, with the atoms at rest and no spin. η is that tensor's asymmetry, from 0 to 1, and near 1 the sign of C_Q means little. Q is 2.85783 for ²H, −25.58 for ¹⁷O, 772 for ¹¹⁵In, 107 for ⁷¹Ga and 122 for ⁶⁷Zn, in mb (Pyykkö, Mol. Phys. 116, 1328, 2018), the last good to 8%. The cores are frozen, so their polarisation is left out. The atoms described are any H, any hydroxyl's O, the nearest metal to any H on metal and, where electrons are trapped, the nearby metal or pair of metals whose spheres gain most s electrons in r²SCAN. Beside an H, those must also match the metals that hold the electrons in our DFT code. If that leaves no O or no metal, the most changed one is added, which is that within 4 Å whose 1s level the defect moves most, up or down. In, Ga and Zn count as bonded to O within 2.65, 2.35 and 2.5 Å, and to H within 2.45, 2.2 and 2.25, and H to O within 1.3. Against PySCF's r²SCAN with all electrons in 11 small molecules, the gradients at In, Ga and Zn were on average 10 to 12% too small with the usual potentials, and 2 to 4% with semicore ones, which free the next s and p shells. With either they were about 4% too small at O, and 3% too large at H. In four cells of amorphous InGaZnO₄, semicore potentials raised In's by 10%, Ga's by 9% and Zn's by 4%. No value here is corrected for that. In five defects' cells with the usual potentials, a cutoff of 600 eV or four k-points moved an element's in r²SCAN by under 1% on average. No larger cell was tried, and no second code has repeated a film. Against seven measured couplings of Zn, Ga and O in crystalline oxides and hydroxides, r²SCAN's median miss was 20%, which misses our bar of 15%, LAK's 20% and HSE06's 18%. r²SCAN's were 20 to 26% too small at three Ga, 43% at the one Zn, and up to 17% too large at three O. With semicore potentials, which we tried afterwards, its median miss was 18%. We found none at In or H, or in a film. Sites with no such form, which can be most of them, give no value. Two sites that lead to one form count once, and a quantity is over those that have it in all its methods. The methods share their atoms, so they can agree on a difference that is only the sample's scatter."], "members": [{"member": "In:Ga:Zn = 2:0:1, cooled at 30 K/ps", "note": "Over 24 values, with a standard error of about 0.003. In 7, the form leaves a lasting rearrangement of the film. In 3, the form relaxes to another structure in HSE06. In 2, the form lies over another that a wider search found at its site.", "r²SCAN": 0.052, "LAK": 0.054, "HSE06": 0.054}, {"member": "In:Ga:Zn = 2:1:1, cooled at 10 K/ps", "note": "Over 24 values, with a standard error of about 0.004. In 4, the form leaves a lasting rearrangement of the film.", "r²SCAN": 0.052, "LAK": 0.054, "HSE06": 0.053}, {"member": "In:Ga:Zn = 2:3:1, cooled at 10 K/ps", "note": "Over 24 values, with a standard error of about 0.004. In 8, the form leaves a lasting rearrangement of the film.", "r²SCAN": 0.065, "LAK": 0.068, "HSE06": 0.067}], "agreement": {"margin": 0.005, "all methods": {"on_each_member's_sign": {"agree": 3, "disagree": 0}, "on_each_pair's_order": {"agree": 2, "disagree": 0, "too_close_to_tell": 1}}, "LAK against r²SCAN": {"on_each_member's_sign": {"agree": 3, "disagree": 0}, "on_each_pair's_order": {"agree": 2, "disagree": 0, "too_close_to_tell": 1}, "mean_difference": 0.00233, "mean_absolute_difference_as_percent_of_the_mean_size": 4.1, "mean_absolute_difference_in_changes_between_members_as_percent_of_their_mean_size": 7.7}, "HSE06 against r²SCAN": {"on_each_member's_sign": {"agree": 3, "disagree": 0}, "on_each_pair's_order": {"agree": 2, "disagree": 0, "too_close_to_tell": 1}, "mean_difference": 0.00167, "mean_absolute_difference_as_percent_of_the_mean_size": 3.0, "mean_absolute_difference_in_changes_between_members_as_percent_of_their_mean_size": 7.7}}}, {"quantity": "the mean over a film of the size of ²H's C_Q at an H on metal at charge −1 (with two electrons trapped on metals), in MHz", "methods_and_checks": ["Plane-wave PAW DFT in VASP 6.6.1, with the potentials In_d, Ga_d_GW, Zn, O and H, at 450 eV, in a periodic amorphous cell of about 72 metal atoms, made self-consistent at the one k-point (¼, ¼, ¼). Each run begins with a rough one in PBEsol, which in a charged cell gives a BRMIX warning, as it starts from neutral atoms. Every run is a single point at a structure that r²SCAN relaxed in our DFT code, in a cell that a learned potential had quenched. A defect's structure is a minimum from a search about one site. It needn't be the lowest there, nor its charge the stable one. The cell has one defect for about 100 O, and a uniform background cancels any charge. Its O are matched to the perfect film's by the least movement, which also names any vacant site, and a distance from the defect is from the nearest of that site and its H. r²SCAN and LAK are meta-GGAs, and HSE06 is a screened hybrid. A quadrupole coupling, as NMR sees it, is C_Q = eQV_zz/h, where V_zz is the largest principal value in size of the electric field gradient at the nucleus, with the atoms at rest and no spin. η is that tensor's asymmetry, from 0 to 1, and near 1 the sign of C_Q means little. Q is 2.85783 for ²H, −25.58 for ¹⁷O, 772 for ¹¹⁵In, 107 for ⁷¹Ga and 122 for ⁶⁷Zn, in mb (Pyykkö, Mol. Phys. 116, 1328, 2018), the last good to 8%. The cores are frozen, so their polarisation is left out. The atoms described are any H, any hydroxyl's O, the nearest metal to any H on metal and, where electrons are trapped, the nearby metal or pair of metals whose spheres gain most s electrons in r²SCAN. Beside an H, those must also match the metals that hold the electrons in our DFT code. If that leaves no O or no metal, the most changed one is added, which is that within 4 Å whose 1s level the defect moves most, up or down. In, Ga and Zn count as bonded to O within 2.65, 2.35 and 2.5 Å, and to H within 2.45, 2.2 and 2.25, and H to O within 1.3. Against PySCF's r²SCAN with all electrons in 11 small molecules, the gradients at In, Ga and Zn were on average 10 to 12% too small with the usual potentials, and 2 to 4% with semicore ones, which free the next s and p shells. With either they were about 4% too small at O, and 3% too large at H. In four cells of amorphous InGaZnO₄, semicore potentials raised In's by 10%, Ga's by 9% and Zn's by 4%. No value here is corrected for that. In five defects' cells with the usual potentials, a cutoff of 600 eV or four k-points moved an element's in r²SCAN by under 1% on average. No larger cell was tried, and no second code has repeated a film. Against seven measured couplings of Zn, Ga and O in crystalline oxides and hydroxides, r²SCAN's median miss was 20%, which misses our bar of 15%, LAK's 20% and HSE06's 18%. r²SCAN's were 20 to 26% too small at three Ga, 43% at the one Zn, and up to 17% too large at three O. With semicore potentials, which we tried afterwards, its median miss was 18%. We found none at In or H, or in a film. Sites with no such form, which can be most of them, give no value. Two sites that lead to one form count once, and a quantity is over those that have it in all its methods. The methods share their atoms, so they can agree on a difference that is only the sample's scatter."], "members": [{"member": "In:Ga:Zn = 2:0:1, cooled at 30 K/ps", "note": "Over 22 values, with a standard error of about 0.003. In 20, the form is shallow in r²SCAN, and may ionise in a larger cell. In 7, the form leaves a lasting rearrangement of the film. In 22, the form is of a sort that in HSE06 is almost never as stable as charge +1, except in Ga-rich films with no In. In 6, the form relaxes to another structure in HSE06. In 12, the form lies over another that a wider search found at its site.", "r²SCAN": 0.048, "LAK": 0.05, "HSE06": 0.05}, {"member": "In:Ga:Zn = 2:1:1, cooled at 10 K/ps", "note": "Over 34 values, with a standard error of about 0.003. In 26, the form is shallow in r²SCAN, and may ionise in a larger cell. In 21, the form lies over another that a wider search found at its site. In 34, the form is of a sort that in HSE06 is almost never as stable as charge +1, except in Ga-rich films with no In. In 6, the form leaves a lasting rearrangement of the film. In 3, the form relaxes to another structure in HSE06.", "r²SCAN": 0.059, "LAK": 0.062, "HSE06": 0.061}, {"member": "In:Ga:Zn = 2:3:1, cooled at 10 K/ps", "note": "Over 30 values, with a standard error of about 0.004. In 14, the form is shallow in r²SCAN, and may ionise in a larger cell. In 14, the form lies over another that a wider search found at its site. In 30, the form is of a sort that in HSE06 is almost never as stable as charge +1, except in Ga-rich films with no In. In 5, the form leaves a lasting rearrangement of the film. In 1, the form relaxes to another structure in HSE06.", "r²SCAN": 0.066, "LAK": 0.069, "HSE06": 0.068}], "agreement": {"margin": 0.005, "all methods": {"on_each_member's_sign": {"agree": 3, "disagree": 0}, "on_each_pair's_order": {"agree": 3, "disagree": 0}}, "LAK against r²SCAN": {"on_each_member's_sign": {"agree": 3, "disagree": 0}, "on_each_pair's_order": {"agree": 3, "disagree": 0}, "mean_difference": 0.00267, "mean_absolute_difference_as_percent_of_the_mean_size": 4.6, "mean_absolute_difference_in_changes_between_members_as_percent_of_their_mean_size": 5.6}, "HSE06 against r²SCAN": {"on_each_member's_sign": {"agree": 3, "disagree": 0}, "on_each_pair's_order": {"agree": 3, "disagree": 0}, "mean_difference": 0.002, "mean_absolute_difference_as_percent_of_the_mean_size": 3.5, "mean_absolute_difference_in_changes_between_members_as_percent_of_their_mean_size": 0.0}}}, {"quantity": "the mean over a film of the size of ¹¹⁵In's C_Q at a metal with a share of the trapped electrons at charge −1 (with two electrons trapped on metals), in MHz", "methods_and_checks": ["Plane-wave PAW DFT in VASP 6.6.1, with the potentials In_d, Ga_d_GW, Zn, O and H, at 450 eV, in a periodic amorphous cell of about 72 metal atoms, made self-consistent at the one k-point (¼, ¼, ¼). Each run begins with a rough one in PBEsol, which in a charged cell gives a BRMIX warning, as it starts from neutral atoms. Every run is a single point at a structure that r²SCAN relaxed in our DFT code, in a cell that a learned potential had quenched. A defect's structure is a minimum from a search about one site. It needn't be the lowest there, nor its charge the stable one. The cell has one defect for about 100 O, and a uniform background cancels any charge. Its O are matched to the perfect film's by the least movement, which also names any vacant site, and a distance from the defect is from the nearest of that site and its H. r²SCAN and LAK are meta-GGAs, and HSE06 is a screened hybrid. A quadrupole coupling, as NMR sees it, is C_Q = eQV_zz/h, where V_zz is the largest principal value in size of the electric field gradient at the nucleus, with the atoms at rest and no spin. η is that tensor's asymmetry, from 0 to 1, and near 1 the sign of C_Q means little. Q is 2.85783 for ²H, −25.58 for ¹⁷O, 772 for ¹¹⁵In, 107 for ⁷¹Ga and 122 for ⁶⁷Zn, in mb (Pyykkö, Mol. Phys. 116, 1328, 2018), the last good to 8%. The cores are frozen, so their polarisation is left out. The atoms described are any H, any hydroxyl's O, the nearest metal to any H on metal and, where electrons are trapped, the nearby metal or pair of metals whose spheres gain most s electrons in r²SCAN. Beside an H, those must also match the metals that hold the electrons in our DFT code. If that leaves no O or no metal, the most changed one is added, which is that within 4 Å whose 1s level the defect moves most, up or down. In, Ga and Zn count as bonded to O within 2.65, 2.35 and 2.5 Å, and to H within 2.45, 2.2 and 2.25, and H to O within 1.3. Against PySCF's r²SCAN with all electrons in 11 small molecules, the gradients at In, Ga and Zn were on average 10 to 12% too small with the usual potentials, and 2 to 4% with semicore ones, which free the next s and p shells. With either they were about 4% too small at O, and 3% too large at H. In four cells of amorphous InGaZnO₄, semicore potentials raised In's by 10%, Ga's by 9% and Zn's by 4%. No value here is corrected for that. In five defects' cells with the usual potentials, a cutoff of 600 eV or four k-points moved an element's in r²SCAN by under 1% on average. No larger cell was tried, and no second code has repeated a film. Against seven measured couplings of Zn, Ga and O in crystalline oxides and hydroxides, r²SCAN's median miss was 20%, which misses our bar of 15%, LAK's 20% and HSE06's 18%. r²SCAN's were 20 to 26% too small at three Ga, 43% at the one Zn, and up to 17% too large at three O. With semicore potentials, which we tried afterwards, its median miss was 18%. We found none at In or H, or in a film. Sites with no such form, which can be most of them, give no value. Two sites that lead to one form count once, and a quantity is over those that have it in all its methods. The methods share their atoms, so they can agree on a difference that is only the sample's scatter."], "members": [{"member": "In:Ga:Zn = 2:0:1, cooled at 30 K/ps", "note": "Over 32 values, with a standard error of about 16. In 28, the form is shallow in r²SCAN, and may ionise in a larger cell. In 8, the form leaves a lasting rearrangement of the film. In 32, the form is of a sort that in HSE06 is almost never as stable as charge +1, except in Ga-rich films with no In. In 8, the form relaxes to another structure in HSE06. In 14, the form lies over another that a wider search found at its site.", "r²SCAN": 237.0, "LAK": 246.0, "HSE06": 254.0}, {"member": "In:Ga:Zn = 2:1:1, cooled at 10 K/ps", "note": "Over 33 values, with a standard error of about 11. In 27, the form is shallow in r²SCAN, and may ionise in a larger cell. In 18, the form lies over another that a wider search found at its site. In 33, the form is of a sort that in HSE06 is almost never as stable as charge +1, except in Ga-rich films with no In. In 5, the form leaves a lasting rearrangement of the film. In 1, the form relaxes to another structure in HSE06.", "r²SCAN": 262.0, "LAK": 270.0, "HSE06": 279.0}, {"member": "In:Ga:Zn = 2:3:1, cooled at 10 K/ps", "note": "Over 26 values, with a standard error of about 15. In 13, the form is shallow in r²SCAN, and may ionise in a larger cell. In 11, the form lies over another that a wider search found at its site. In 26, the form is of a sort that in HSE06 is almost never as stable as charge +1, except in Ga-rich films with no In. In 6, the form leaves a lasting rearrangement of the film. In 1, the form relaxes to another structure in HSE06.", "r²SCAN": 248.0, "LAK": 257.0, "HSE06": 264.0}], "agreement": {"margin": 23.0, "all methods": {"on_each_member's_sign": {"agree": 3, "disagree": 0}, "on_each_pair's_order": {"agree": 1, "disagree": 0, "too_close_to_tell": 2}}, "LAK against r²SCAN": {"on_each_member's_sign": {"agree": 3, "disagree": 0}, "on_each_pair's_order": {"agree": 1, "disagree": 0, "too_close_to_tell": 2}, "mean_difference": 8.67, "mean_absolute_difference_as_percent_of_the_mean_size": 3.5, "mean_absolute_difference_in_changes_between_members_as_percent_of_their_mean_size": null}, "HSE06 against r²SCAN": {"on_each_member's_sign": {"agree": 3, "disagree": 0}, "on_each_pair's_order": {"agree": 1, "disagree": 0, "too_close_to_tell": 2}, "mean_difference": 16.7, "mean_absolute_difference_as_percent_of_the_mean_size": 6.7, "mean_absolute_difference_in_changes_between_members_as_percent_of_their_mean_size": null}}}, {"quantity": "the mean over a film of the size of ¹¹⁵In's C_Q at the nearest metal to an H on metal at charge +1, in MHz", "methods_and_checks": ["Plane-wave PAW DFT in VASP 6.6.1, with the potentials In_d, Ga_d_GW, Zn, O and H, at 450 eV, in a periodic amorphous cell of about 72 metal atoms, made self-consistent at the one k-point (¼, ¼, ¼). Each run begins with a rough one in PBEsol, which in a charged cell gives a BRMIX warning, as it starts from neutral atoms. Every run is a single point at a structure that r²SCAN relaxed in our DFT code, in a cell that a learned potential had quenched. A defect's structure is a minimum from a search about one site. It needn't be the lowest there, nor its charge the stable one. The cell has one defect for about 100 O, and a uniform background cancels any charge. Its O are matched to the perfect film's by the least movement, which also names any vacant site, and a distance from the defect is from the nearest of that site and its H. r²SCAN and LAK are meta-GGAs, and HSE06 is a screened hybrid. A quadrupole coupling, as NMR sees it, is C_Q = eQV_zz/h, where V_zz is the largest principal value in size of the electric field gradient at the nucleus, with the atoms at rest and no spin. η is that tensor's asymmetry, from 0 to 1, and near 1 the sign of C_Q means little. Q is 2.85783 for ²H, −25.58 for ¹⁷O, 772 for ¹¹⁵In, 107 for ⁷¹Ga and 122 for ⁶⁷Zn, in mb (Pyykkö, Mol. Phys. 116, 1328, 2018), the last good to 8%. The cores are frozen, so their polarisation is left out. The atoms described are any H, any hydroxyl's O, the nearest metal to any H on metal and, where electrons are trapped, the nearby metal or pair of metals whose spheres gain most s electrons in r²SCAN. Beside an H, those must also match the metals that hold the electrons in our DFT code. If that leaves no O or no metal, the most changed one is added, which is that within 4 Å whose 1s level the defect moves most, up or down. In, Ga and Zn count as bonded to O within 2.65, 2.35 and 2.5 Å, and to H within 2.45, 2.2 and 2.25, and H to O within 1.3. Against PySCF's r²SCAN with all electrons in 11 small molecules, the gradients at In, Ga and Zn were on average 10 to 12% too small with the usual potentials, and 2 to 4% with semicore ones, which free the next s and p shells. With either they were about 4% too small at O, and 3% too large at H. In four cells of amorphous InGaZnO₄, semicore potentials raised In's by 10%, Ga's by 9% and Zn's by 4%. No value here is corrected for that. In five defects' cells with the usual potentials, a cutoff of 600 eV or four k-points moved an element's in r²SCAN by under 1% on average. No larger cell was tried, and no second code has repeated a film. Against seven measured couplings of Zn, Ga and O in crystalline oxides and hydroxides, r²SCAN's median miss was 20%, which misses our bar of 15%, LAK's 20% and HSE06's 18%. r²SCAN's were 20 to 26% too small at three Ga, 43% at the one Zn, and up to 17% too large at three O. With semicore potentials, which we tried afterwards, its median miss was 18%. We found none at In or H, or in a film. Sites with no such form, which can be most of them, give no value. Two sites that lead to one form count once, and a quantity is over those that have it in all its methods. The methods share their atoms, so they can agree on a difference that is only the sample's scatter."], "members": [{"member": "In:Ga:Zn = 2:0:1, cooled at 30 K/ps", "note": "Over 17 values, with a standard error of about 14. In 6, the form leaves a lasting rearrangement of the film. In 3, the form relaxes to another structure in HSE06. In 1, the form lies over another that a wider search found at its site.", "r²SCAN": 203.0, "LAK": 202.0, "HSE06": 213.0}, {"member": "In:Ga:Zn = 2:1:1, cooled at 10 K/ps", "note": "Over 9 values, with a standard error of about 38. In 3, the form leaves a lasting rearrangement of the film.", "r²SCAN": 247.0, "LAK": 244.0, "HSE06": 259.0}], "agreement": {"margin": 54.0, "all methods": {"on_each_member's_sign": {"agree": 2, "disagree": 0}, "on_each_pair's_order": {"agree": 0, "disagree": 0, "too_close_to_tell": 1}}, "LAK against r²SCAN": {"on_each_member's_sign": {"agree": 2, "disagree": 0}, "on_each_pair's_order": {"agree": 0, "disagree": 0, "too_close_to_tell": 1}, "mean_difference": -2.0, "mean_absolute_difference_as_percent_of_the_mean_size": 0.9, "mean_absolute_difference_in_changes_between_members_as_percent_of_their_mean_size": null}, "HSE06 against r²SCAN": {"on_each_member's_sign": {"agree": 2, "disagree": 0}, "on_each_pair's_order": {"agree": 0, "disagree": 0, "too_close_to_tell": 1}, "mean_difference": 11.0, "mean_absolute_difference_as_percent_of_the_mean_size": 4.9, "mean_absolute_difference_in_changes_between_members_as_percent_of_their_mean_size": null}}}, {"quantity": "the mean over a film of the size of ¹¹⁵In's C_Q at the nearest metal to an H on metal at charge −1 (with two electrons trapped on metals), in MHz", "methods_and_checks": ["Plane-wave PAW DFT in VASP 6.6.1, with the potentials In_d, Ga_d_GW, Zn, O and H, at 450 eV, in a periodic amorphous cell of about 72 metal atoms, made self-consistent at the one k-point (¼, ¼, ¼). Each run begins with a rough one in PBEsol, which in a charged cell gives a BRMIX warning, as it starts from neutral atoms. Every run is a single point at a structure that r²SCAN relaxed in our DFT code, in a cell that a learned potential had quenched. A defect's structure is a minimum from a search about one site. It needn't be the lowest there, nor its charge the stable one. The cell has one defect for about 100 O, and a uniform background cancels any charge. Its O are matched to the perfect film's by the least movement, which also names any vacant site, and a distance from the defect is from the nearest of that site and its H. r²SCAN and LAK are meta-GGAs, and HSE06 is a screened hybrid. A quadrupole coupling, as NMR sees it, is C_Q = eQV_zz/h, where V_zz is the largest principal value in size of the electric field gradient at the nucleus, with the atoms at rest and no spin. η is that tensor's asymmetry, from 0 to 1, and near 1 the sign of C_Q means little. Q is 2.85783 for ²H, −25.58 for ¹⁷O, 772 for ¹¹⁵In, 107 for ⁷¹Ga and 122 for ⁶⁷Zn, in mb (Pyykkö, Mol. Phys. 116, 1328, 2018), the last good to 8%. The cores are frozen, so their polarisation is left out. The atoms described are any H, any hydroxyl's O, the nearest metal to any H on metal and, where electrons are trapped, the nearby metal or pair of metals whose spheres gain most s electrons in r²SCAN. Beside an H, those must also match the metals that hold the electrons in our DFT code. If that leaves no O or no metal, the most changed one is added, which is that within 4 Å whose 1s level the defect moves most, up or down. In, Ga and Zn count as bonded to O within 2.65, 2.35 and 2.5 Å, and to H within 2.45, 2.2 and 2.25, and H to O within 1.3. Against PySCF's r²SCAN with all electrons in 11 small molecules, the gradients at In, Ga and Zn were on average 10 to 12% too small with the usual potentials, and 2 to 4% with semicore ones, which free the next s and p shells. With either they were about 4% too small at O, and 3% too large at H. In four cells of amorphous InGaZnO₄, semicore potentials raised In's by 10%, Ga's by 9% and Zn's by 4%. No value here is corrected for that. In five defects' cells with the usual potentials, a cutoff of 600 eV or four k-points moved an element's in r²SCAN by under 1% on average. No larger cell was tried, and no second code has repeated a film. Against seven measured couplings of Zn, Ga and O in crystalline oxides and hydroxides, r²SCAN's median miss was 20%, which misses our bar of 15%, LAK's 20% and HSE06's 18%. r²SCAN's were 20 to 26% too small at three Ga, 43% at the one Zn, and up to 17% too large at three O. With semicore potentials, which we tried afterwards, its median miss was 18%. We found none at In or H, or in a film. Sites with no such form, which can be most of them, give no value. Two sites that lead to one form count once, and a quantity is over those that have it in all its methods. The methods share their atoms, so they can agree on a difference that is only the sample's scatter."], "members": [{"member": "In:Ga:Zn = 2:0:1, cooled at 30 K/ps", "note": "Over 12 values, with a standard error of about 32. In 12, the form is shallow in r²SCAN, and may ionise in a larger cell. In 3, the form leaves a lasting rearrangement of the film. In 12, the form is of a sort that in HSE06 is almost never as stable as charge +1, except in Ga-rich films with no In. In 3, the form relaxes to another structure in HSE06. In 5, the form lies over another that a wider search found at its site.", "r²SCAN": 260.0, "LAK": 257.0, "HSE06": 274.0}, {"member": "In:Ga:Zn = 2:1:1, cooled at 10 K/ps", "note": "Over 10 values, with a standard error of about 33. In 7, the form is shallow in r²SCAN, and may ionise in a larger cell. In 4, the form lies over another that a wider search found at its site. In 10, the form is of a sort that in HSE06 is almost never as stable as charge +1, except in Ga-rich films with no In. In 2, the form leaves a lasting rearrangement of the film.", "r²SCAN": 290.0, "LAK": 288.0, "HSE06": 303.0}, {"member": "In:Ga:Zn = 2:3:1, cooled at 10 K/ps", "note": "Over 5 values, with a standard error of about 42. In 5, the form is of a sort that in HSE06 is almost never as stable as charge +1, except in Ga-rich films with no In. In 1, the form lies over another that a wider search found at its site.", "r²SCAN": 329.0, "LAK": 326.0, "HSE06": 345.0}], "agreement": {"margin": 60.0, "all methods": {"on_each_member's_sign": {"agree": 3, "disagree": 0}, "on_each_pair's_order": {"agree": 1, "disagree": 0, "too_close_to_tell": 2}}, "LAK against r²SCAN": {"on_each_member's_sign": {"agree": 3, "disagree": 0}, "on_each_pair's_order": {"agree": 1, "disagree": 0, "too_close_to_tell": 2}, "mean_difference": -2.67, "mean_absolute_difference_as_percent_of_the_mean_size": 0.9, "mean_absolute_difference_in_changes_between_members_as_percent_of_their_mean_size": null}, "HSE06 against r²SCAN": {"on_each_member's_sign": {"agree": 3, "disagree": 0}, "on_each_pair's_order": {"agree": 1, "disagree": 0, "too_close_to_tell": 2}, "mean_difference": 14.3, "mean_absolute_difference_as_percent_of_the_mean_size": 4.9, "mean_absolute_difference_in_changes_between_members_as_percent_of_their_mean_size": null}}}, {"quantity": "the mean over a film of the size of ¹⁷O's C_Q at the most changed O within 4 Å at charge +1, in MHz", "methods_and_checks": ["Plane-wave PAW DFT in VASP 6.6.1, with the potentials In_d, Ga_d_GW, Zn, O and H, at 450 eV, in a periodic amorphous cell of about 72 metal atoms, made self-consistent at the one k-point (¼, ¼, ¼). Each run begins with a rough one in PBEsol, which in a charged cell gives a BRMIX warning, as it starts from neutral atoms. Every run is a single point at a structure that r²SCAN relaxed in our DFT code, in a cell that a learned potential had quenched. A defect's structure is a minimum from a search about one site. It needn't be the lowest there, nor its charge the stable one. The cell has one defect for about 100 O, and a uniform background cancels any charge. Its O are matched to the perfect film's by the least movement, which also names any vacant site, and a distance from the defect is from the nearest of that site and its H. r²SCAN and LAK are meta-GGAs, and HSE06 is a screened hybrid. A quadrupole coupling, as NMR sees it, is C_Q = eQV_zz/h, where V_zz is the largest principal value in size of the electric field gradient at the nucleus, with the atoms at rest and no spin. η is that tensor's asymmetry, from 0 to 1, and near 1 the sign of C_Q means little. Q is 2.85783 for ²H, −25.58 for ¹⁷O, 772 for ¹¹⁵In, 107 for ⁷¹Ga and 122 for ⁶⁷Zn, in mb (Pyykkö, Mol. Phys. 116, 1328, 2018), the last good to 8%. The cores are frozen, so their polarisation is left out. The atoms described are any H, any hydroxyl's O, the nearest metal to any H on metal and, where electrons are trapped, the nearby metal or pair of metals whose spheres gain most s electrons in r²SCAN. Beside an H, those must also match the metals that hold the electrons in our DFT code. If that leaves no O or no metal, the most changed one is added, which is that within 4 Å whose 1s level the defect moves most, up or down. In, Ga and Zn count as bonded to O within 2.65, 2.35 and 2.5 Å, and to H within 2.45, 2.2 and 2.25, and H to O within 1.3. Against PySCF's r²SCAN with all electrons in 11 small molecules, the gradients at In, Ga and Zn were on average 10 to 12% too small with the usual potentials, and 2 to 4% with semicore ones, which free the next s and p shells. With either they were about 4% too small at O, and 3% too large at H. In four cells of amorphous InGaZnO₄, semicore potentials raised In's by 10%, Ga's by 9% and Zn's by 4%. No value here is corrected for that. In five defects' cells with the usual potentials, a cutoff of 600 eV or four k-points moved an element's in r²SCAN by under 1% on average. No larger cell was tried, and no second code has repeated a film. Against seven measured couplings of Zn, Ga and O in crystalline oxides and hydroxides, r²SCAN's median miss was 20%, which misses our bar of 15%, LAK's 20% and HSE06's 18%. r²SCAN's were 20 to 26% too small at three Ga, 43% at the one Zn, and up to 17% too large at three O. With semicore potentials, which we tried afterwards, its median miss was 18%. We found none at In or H, or in a film. Sites with no such form, which can be most of them, give no value. Two sites that lead to one form count once, and a quantity is over those that have it in all its methods. The methods share their atoms, so they can agree on a difference that is only the sample's scatter."], "members": [{"member": "In:Ga:Zn = 2:0:1, cooled at 30 K/ps", "note": "Over 24 values, with a standard error of about 0.27. In 7, the form leaves a lasting rearrangement of the film. In 3, the form relaxes to another structure in HSE06. In 2, the form lies over another that a wider search found at its site.", "r²SCAN": 2.9, "LAK": 2.7, "HSE06": 3.05}, {"member": "In:Ga:Zn = 2:1:1, cooled at 10 K/ps", "note": "Over 24 values, with a standard error of about 0.28. In 4, the form leaves a lasting rearrangement of the film.", "r²SCAN": 3.02, "LAK": 2.85, "HSE06": 3.15}, {"member": "In:Ga:Zn = 2:3:1, cooled at 10 K/ps", "note": "Over 24 values, with a standard error of about 0.30. In 8, the form leaves a lasting rearrangement of the film.", "r²SCAN": 4.35, "LAK": 4.1, "HSE06": 4.51}], "agreement": {"margin": 0.42, "all methods": {"on_each_member's_sign": {"agree": 3, "disagree": 0}, "on_each_pair's_order": {"agree": 2, "disagree": 0, "too_close_to_tell": 1}}, "LAK against r²SCAN": {"on_each_member's_sign": {"agree": 3, "disagree": 0}, "on_each_pair's_order": {"agree": 2, "disagree": 0, "too_close_to_tell": 1}, "mean_difference": -0.207, "mean_absolute_difference_as_percent_of_the_mean_size": 6.0, "mean_absolute_difference_in_changes_between_members_as_percent_of_their_mean_size": 5.5}, "HSE06 against r²SCAN": {"on_each_member's_sign": {"agree": 3, "disagree": 0}, "on_each_pair's_order": {"agree": 2, "disagree": 0, "too_close_to_tell": 1}, "mean_difference": 0.147, "mean_absolute_difference_as_percent_of_the_mean_size": 4.3, "mean_absolute_difference_in_changes_between_members_as_percent_of_their_mean_size": 2.1}}}, {"quantity": "the mean over a film of the size of ¹⁷O's C_Q at the most changed O within 4 Å at charge −1 (with two electrons trapped on metals), in MHz", "methods_and_checks": ["Plane-wave PAW DFT in VASP 6.6.1, with the potentials In_d, Ga_d_GW, Zn, O and H, at 450 eV, in a periodic amorphous cell of about 72 metal atoms, made self-consistent at the one k-point (¼, ¼, ¼). Each run begins with a rough one in PBEsol, which in a charged cell gives a BRMIX warning, as it starts from neutral atoms. Every run is a single point at a structure that r²SCAN relaxed in our DFT code, in a cell that a learned potential had quenched. A defect's structure is a minimum from a search about one site. It needn't be the lowest there, nor its charge the stable one. The cell has one defect for about 100 O, and a uniform background cancels any charge. Its O are matched to the perfect film's by the least movement, which also names any vacant site, and a distance from the defect is from the nearest of that site and its H. r²SCAN and LAK are meta-GGAs, and HSE06 is a screened hybrid. A quadrupole coupling, as NMR sees it, is C_Q = eQV_zz/h, where V_zz is the largest principal value in size of the electric field gradient at the nucleus, with the atoms at rest and no spin. η is that tensor's asymmetry, from 0 to 1, and near 1 the sign of C_Q means little. Q is 2.85783 for ²H, −25.58 for ¹⁷O, 772 for ¹¹⁵In, 107 for ⁷¹Ga and 122 for ⁶⁷Zn, in mb (Pyykkö, Mol. Phys. 116, 1328, 2018), the last good to 8%. The cores are frozen, so their polarisation is left out. The atoms described are any H, any hydroxyl's O, the nearest metal to any H on metal and, where electrons are trapped, the nearby metal or pair of metals whose spheres gain most s electrons in r²SCAN. Beside an H, those must also match the metals that hold the electrons in our DFT code. If that leaves no O or no metal, the most changed one is added, which is that within 4 Å whose 1s level the defect moves most, up or down. In, Ga and Zn count as bonded to O within 2.65, 2.35 and 2.5 Å, and to H within 2.45, 2.2 and 2.25, and H to O within 1.3. Against PySCF's r²SCAN with all electrons in 11 small molecules, the gradients at In, Ga and Zn were on average 10 to 12% too small with the usual potentials, and 2 to 4% with semicore ones, which free the next s and p shells. With either they were about 4% too small at O, and 3% too large at H. In four cells of amorphous InGaZnO₄, semicore potentials raised In's by 10%, Ga's by 9% and Zn's by 4%. No value here is corrected for that. In five defects' cells with the usual potentials, a cutoff of 600 eV or four k-points moved an element's in r²SCAN by under 1% on average. No larger cell was tried, and no second code has repeated a film. Against seven measured couplings of Zn, Ga and O in crystalline oxides and hydroxides, r²SCAN's median miss was 20%, which misses our bar of 15%, LAK's 20% and HSE06's 18%. r²SCAN's were 20 to 26% too small at three Ga, 43% at the one Zn, and up to 17% too large at three O. With semicore potentials, which we tried afterwards, its median miss was 18%. We found none at In or H, or in a film. Sites with no such form, which can be most of them, give no value. Two sites that lead to one form count once, and a quantity is over those that have it in all its methods. The methods share their atoms, so they can agree on a difference that is only the sample's scatter."], "members": [{"member": "In:Ga:Zn = 2:0:1, cooled at 30 K/ps", "note": "Over 22 values, with a standard error of about 0.27. In 20, the form is shallow in r²SCAN, and may ionise in a larger cell. In 7, the form leaves a lasting rearrangement of the film. In 22, the form is of a sort that in HSE06 is almost never as stable as charge +1, except in Ga-rich films with no In. In 6, the form relaxes to another structure in HSE06. In 12, the form lies over another that a wider search found at its site.", "r²SCAN": 3.27, "LAK": 3.05, "HSE06": 3.46}, {"member": "In:Ga:Zn = 2:1:1, cooled at 10 K/ps", "note": "Over 34 values, with a standard error of about 0.22. In 26, the form is shallow in r²SCAN, and may ionise in a larger cell. In 21, the form lies over another that a wider search found at its site. In 34, the form is of a sort that in HSE06 is almost never as stable as charge +1, except in Ga-rich films with no In. In 6, the form leaves a lasting rearrangement of the film. In 3, the form relaxes to another structure in HSE06.", "r²SCAN": 4.0, "LAK": 3.76, "HSE06": 4.17}, {"member": "In:Ga:Zn = 2:3:1, cooled at 10 K/ps", "note": "Over 30 values, with a standard error of about 0.24. In 14, the form is shallow in r²SCAN, and may ionise in a larger cell. In 14, the form lies over another that a wider search found at its site. In 30, the form is of a sort that in HSE06 is almost never as stable as charge +1, except in Ga-rich films with no In. In 5, the form leaves a lasting rearrangement of the film. In 1, the form relaxes to another structure in HSE06.", "r²SCAN": 4.02, "LAK": 3.79, "HSE06": 4.19}], "agreement": {"margin": 0.37, "all methods": {"on_each_member's_sign": {"agree": 3, "disagree": 0}, "on_each_pair's_order": {"agree": 2, "disagree": 0, "too_close_to_tell": 1}}, "LAK against r²SCAN": {"on_each_member's_sign": {"agree": 3, "disagree": 0}, "on_each_pair's_order": {"agree": 2, "disagree": 0, "too_close_to_tell": 1}, "mean_difference": -0.23, "mean_absolute_difference_as_percent_of_the_mean_size": 6.1, "mean_absolute_difference_in_changes_between_members_as_percent_of_their_mean_size": 2.7}, "HSE06 against r²SCAN": {"on_each_member's_sign": {"agree": 3, "disagree": 0}, "on_each_pair's_order": {"agree": 2, "disagree": 0, "too_close_to_tell": 1}, "mean_difference": 0.177, "mean_absolute_difference_as_percent_of_the_mean_size": 4.7, "mean_absolute_difference_in_changes_between_members_as_percent_of_their_mean_size": 2.7}}}, {"quantity": "the mean over a film of the size of ⁶⁷Zn's C_Q at a metal with a share of the trapped electrons at charge −1 (with two electrons trapped on metals), in MHz", "methods_and_checks": ["Plane-wave PAW DFT in VASP 6.6.1, with the potentials In_d, Ga_d_GW, Zn, O and H, at 450 eV, in a periodic amorphous cell of about 72 metal atoms, made self-consistent at the one k-point (¼, ¼, ¼). Each run begins with a rough one in PBEsol, which in a charged cell gives a BRMIX warning, as it starts from neutral atoms. Every run is a single point at a structure that r²SCAN relaxed in our DFT code, in a cell that a learned potential had quenched. A defect's structure is a minimum from a search about one site. It needn't be the lowest there, nor its charge the stable one. The cell has one defect for about 100 O, and a uniform background cancels any charge. Its O are matched to the perfect film's by the least movement, which also names any vacant site, and a distance from the defect is from the nearest of that site and its H. r²SCAN and LAK are meta-GGAs, and HSE06 is a screened hybrid. A quadrupole coupling, as NMR sees it, is C_Q = eQV_zz/h, where V_zz is the largest principal value in size of the electric field gradient at the nucleus, with the atoms at rest and no spin. η is that tensor's asymmetry, from 0 to 1, and near 1 the sign of C_Q means little. Q is 2.85783 for ²H, −25.58 for ¹⁷O, 772 for ¹¹⁵In, 107 for ⁷¹Ga and 122 for ⁶⁷Zn, in mb (Pyykkö, Mol. Phys. 116, 1328, 2018), the last good to 8%. The cores are frozen, so their polarisation is left out. The atoms described are any H, any hydroxyl's O, the nearest metal to any H on metal and, where electrons are trapped, the nearby metal or pair of metals whose spheres gain most s electrons in r²SCAN. Beside an H, those must also match the metals that hold the electrons in our DFT code. If that leaves no O or no metal, the most changed one is added, which is that within 4 Å whose 1s level the defect moves most, up or down. In, Ga and Zn count as bonded to O within 2.65, 2.35 and 2.5 Å, and to H within 2.45, 2.2 and 2.25, and H to O within 1.3. Against PySCF's r²SCAN with all electrons in 11 small molecules, the gradients at In, Ga and Zn were on average 10 to 12% too small with the usual potentials, and 2 to 4% with semicore ones, which free the next s and p shells. With either they were about 4% too small at O, and 3% too large at H. In four cells of amorphous InGaZnO₄, semicore potentials raised In's by 10%, Ga's by 9% and Zn's by 4%. No value here is corrected for that. In five defects' cells with the usual potentials, a cutoff of 600 eV or four k-points moved an element's in r²SCAN by under 1% on average. No larger cell was tried, and no second code has repeated a film. Against seven measured couplings of Zn, Ga and O in crystalline oxides and hydroxides, r²SCAN's median miss was 20%, which misses our bar of 15%, LAK's 20% and HSE06's 18%. r²SCAN's were 20 to 26% too small at three Ga, 43% at the one Zn, and up to 17% too large at three O. With semicore potentials, which we tried afterwards, its median miss was 18%. We found none at In or H, or in a film. Sites with no such form, which can be most of them, give no value. Two sites that lead to one form count once, and a quantity is over those that have it in all its methods. The methods share their atoms, so they can agree on a difference that is only the sample's scatter."], "members": [{"member": "In:Ga:Zn = 2:0:1, cooled at 30 K/ps", "note": "Over 5 values, with a standard error of about 3.8. In 5, the form is shallow in r²SCAN, and may ionise in a larger cell. In 5, the form is of a sort that in HSE06 is almost never as stable as charge +1, except in Ga-rich films with no In. In 1, the form relaxes to another structure in HSE06. In 4, the form lies over another that a wider search found at its site. In 1, the form leaves a lasting rearrangement of the film.", "r²SCAN": 20.3, "LAK": 20.8, "HSE06": 20.9}, {"member": "In:Ga:Zn = 2:1:1, cooled at 10 K/ps", "note": "Over 5 values, with a standard error of about 4.3. In 4, the form is shallow in r²SCAN, and may ionise in a larger cell. In 2, the form leaves a lasting rearrangement of the film. In 4, the form lies over another that a wider search found at its site. In 5, the form is of a sort that in HSE06 is almost never as stable as charge +1, except in Ga-rich films with no In. In 1, the form relaxes to another structure in HSE06.", "r²SCAN": 26.5, "LAK": 27.3, "HSE06": 27.6}], "agreement": {"margin": 6.1, "all methods": {"on_each_member's_sign": {"agree": 2, "disagree": 0}, "on_each_pair's_order": {"agree": 1, "disagree": 0}}, "LAK against r²SCAN": {"on_each_member's_sign": {"agree": 2, "disagree": 0}, "on_each_pair's_order": {"agree": 1, "disagree": 0}, "mean_difference": 0.65, "mean_absolute_difference_as_percent_of_the_mean_size": 2.8, "mean_absolute_difference_in_changes_between_members_as_percent_of_their_mean_size": 4.8}, "HSE06 against r²SCAN": {"on_each_member's_sign": {"agree": 2, "disagree": 0}, "on_each_pair's_order": {"agree": 1, "disagree": 0}, "mean_difference": 0.85, "mean_absolute_difference_as_percent_of_the_mean_size": 3.6, "mean_absolute_difference_in_changes_between_members_as_percent_of_their_mean_size": 8.1}}}, {"quantity": "the mean over a film of the size of ⁶⁷Zn's C_Q at the nearest metal to an H on metal at charge +1, in MHz", "methods_and_checks": ["Plane-wave PAW DFT in VASP 6.6.1, with the potentials In_d, Ga_d_GW, Zn, O and H, at 450 eV, in a periodic amorphous cell of about 72 metal atoms, made self-consistent at the one k-point (¼, ¼, ¼). Each run begins with a rough one in PBEsol, which in a charged cell gives a BRMIX warning, as it starts from neutral atoms. Every run is a single point at a structure that r²SCAN relaxed in our DFT code, in a cell that a learned potential had quenched. A defect's structure is a minimum from a search about one site. It needn't be the lowest there, nor its charge the stable one. The cell has one defect for about 100 O, and a uniform background cancels any charge. Its O are matched to the perfect film's by the least movement, which also names any vacant site, and a distance from the defect is from the nearest of that site and its H. r²SCAN and LAK are meta-GGAs, and HSE06 is a screened hybrid. A quadrupole coupling, as NMR sees it, is C_Q = eQV_zz/h, where V_zz is the largest principal value in size of the electric field gradient at the nucleus, with the atoms at rest and no spin. η is that tensor's asymmetry, from 0 to 1, and near 1 the sign of C_Q means little. Q is 2.85783 for ²H, −25.58 for ¹⁷O, 772 for ¹¹⁵In, 107 for ⁷¹Ga and 122 for ⁶⁷Zn, in mb (Pyykkö, Mol. Phys. 116, 1328, 2018), the last good to 8%. The cores are frozen, so their polarisation is left out. The atoms described are any H, any hydroxyl's O, the nearest metal to any H on metal and, where electrons are trapped, the nearby metal or pair of metals whose spheres gain most s electrons in r²SCAN. Beside an H, those must also match the metals that hold the electrons in our DFT code. If that leaves no O or no metal, the most changed one is added, which is that within 4 Å whose 1s level the defect moves most, up or down. In, Ga and Zn count as bonded to O within 2.65, 2.35 and 2.5 Å, and to H within 2.45, 2.2 and 2.25, and H to O within 1.3. Against PySCF's r²SCAN with all electrons in 11 small molecules, the gradients at In, Ga and Zn were on average 10 to 12% too small with the usual potentials, and 2 to 4% with semicore ones, which free the next s and p shells. With either they were about 4% too small at O, and 3% too large at H. In four cells of amorphous InGaZnO₄, semicore potentials raised In's by 10%, Ga's by 9% and Zn's by 4%. No value here is corrected for that. In five defects' cells with the usual potentials, a cutoff of 600 eV or four k-points moved an element's in r²SCAN by under 1% on average. No larger cell was tried, and no second code has repeated a film. Against seven measured couplings of Zn, Ga and O in crystalline oxides and hydroxides, r²SCAN's median miss was 20%, which misses our bar of 15%, LAK's 20% and HSE06's 18%. r²SCAN's were 20 to 26% too small at three Ga, 43% at the one Zn, and up to 17% too large at three O. With semicore potentials, which we tried afterwards, its median miss was 18%. We found none at In or H, or in a film. Sites with no such form, which can be most of them, give no value. Two sites that lead to one form count once, and a quantity is over those that have it in all its methods. The methods share their atoms, so they can agree on a difference that is only the sample's scatter."], "members": [{"member": "In:Ga:Zn = 2:0:1, cooled at 30 K/ps", "note": "Over 7 values, with a standard error of about 2.9. In 1, the form leaves a lasting rearrangement of the film. In 1, the form lies over another that a wider search found at its site.", "r²SCAN": 24.8, "LAK": 25.1, "HSE06": 25.4}, {"member": "In:Ga:Zn = 2:1:1, cooled at 10 K/ps", "note": "Over 7 values, with a standard error of about 2.0. In 1, the form leaves a lasting rearrangement of the film.", "r²SCAN": 21.2, "LAK": 21.6, "HSE06": 21.8}], "agreement": {"margin": 4.0, "all methods": {"on_each_member's_sign": {"agree": 2, "disagree": 0}, "on_each_pair's_order": {"agree": 0, "disagree": 0, "too_close_to_tell": 1}}, "LAK against r²SCAN": {"on_each_member's_sign": {"agree": 2, "disagree": 0}, "on_each_pair's_order": {"agree": 0, "disagree": 0, "too_close_to_tell": 1}, "mean_difference": 0.35, "mean_absolute_difference_as_percent_of_the_mean_size": 1.5, "mean_absolute_difference_in_changes_between_members_as_percent_of_their_mean_size": null}, "HSE06 against r²SCAN": {"on_each_member's_sign": {"agree": 2, "disagree": 0}, "on_each_pair's_order": {"agree": 0, "disagree": 0, "too_close_to_tell": 1}, "mean_difference": 0.6, "mean_absolute_difference_as_percent_of_the_mean_size": 2.6, "mean_absolute_difference_in_changes_between_members_as_percent_of_their_mean_size": null}}}, {"quantity": "the mean over a film of the size of ⁶⁷Zn's C_Q at the nearest metal to an H on metal at charge −1 (with two electrons trapped on metals), in MHz", "methods_and_checks": ["Plane-wave PAW DFT in VASP 6.6.1, with the potentials In_d, Ga_d_GW, Zn, O and H, at 450 eV, in a periodic amorphous cell of about 72 metal atoms, made self-consistent at the one k-point (¼, ¼, ¼). Each run begins with a rough one in PBEsol, which in a charged cell gives a BRMIX warning, as it starts from neutral atoms. Every run is a single point at a structure that r²SCAN relaxed in our DFT code, in a cell that a learned potential had quenched. A defect's structure is a minimum from a search about one site. It needn't be the lowest there, nor its charge the stable one. The cell has one defect for about 100 O, and a uniform background cancels any charge. Its O are matched to the perfect film's by the least movement, which also names any vacant site, and a distance from the defect is from the nearest of that site and its H. r²SCAN and LAK are meta-GGAs, and HSE06 is a screened hybrid. A quadrupole coupling, as NMR sees it, is C_Q = eQV_zz/h, where V_zz is the largest principal value in size of the electric field gradient at the nucleus, with the atoms at rest and no spin. η is that tensor's asymmetry, from 0 to 1, and near 1 the sign of C_Q means little. Q is 2.85783 for ²H, −25.58 for ¹⁷O, 772 for ¹¹⁵In, 107 for ⁷¹Ga and 122 for ⁶⁷Zn, in mb (Pyykkö, Mol. Phys. 116, 1328, 2018), the last good to 8%. The cores are frozen, so their polarisation is left out. The atoms described are any H, any hydroxyl's O, the nearest metal to any H on metal and, where electrons are trapped, the nearby metal or pair of metals whose spheres gain most s electrons in r²SCAN. Beside an H, those must also match the metals that hold the electrons in our DFT code. If that leaves no O or no metal, the most changed one is added, which is that within 4 Å whose 1s level the defect moves most, up or down. In, Ga and Zn count as bonded to O within 2.65, 2.35 and 2.5 Å, and to H within 2.45, 2.2 and 2.25, and H to O within 1.3. Against PySCF's r²SCAN with all electrons in 11 small molecules, the gradients at In, Ga and Zn were on average 10 to 12% too small with the usual potentials, and 2 to 4% with semicore ones, which free the next s and p shells. With either they were about 4% too small at O, and 3% too large at H. In four cells of amorphous InGaZnO₄, semicore potentials raised In's by 10%, Ga's by 9% and Zn's by 4%. No value here is corrected for that. In five defects' cells with the usual potentials, a cutoff of 600 eV or four k-points moved an element's in r²SCAN by under 1% on average. No larger cell was tried, and no second code has repeated a film. Against seven measured couplings of Zn, Ga and O in crystalline oxides and hydroxides, r²SCAN's median miss was 20%, which misses our bar of 15%, LAK's 20% and HSE06's 18%. r²SCAN's were 20 to 26% too small at three Ga, 43% at the one Zn, and up to 17% too large at three O. With semicore potentials, which we tried afterwards, its median miss was 18%. We found none at In or H, or in a film. Sites with no such form, which can be most of them, give no value. Two sites that lead to one form count once, and a quantity is over those that have it in all its methods. The methods share their atoms, so they can agree on a difference that is only the sample's scatter."], "members": [{"member": "In:Ga:Zn = 2:0:1, cooled at 30 K/ps", "note": "Over 8 values, with a standard error of about 2.4. In 6, the form is shallow in r²SCAN, and may ionise in a larger cell. In 8, the form is of a sort that in HSE06 is almost never as stable as charge +1, except in Ga-rich films with no In. In 3, the form relaxes to another structure in HSE06. In 5, the form lies over another that a wider search found at its site. In 3, the form leaves a lasting rearrangement of the film.", "r²SCAN": 19.0, "LAK": 19.3, "HSE06": 19.4}, {"member": "In:Ga:Zn = 2:1:1, cooled at 10 K/ps", "note": "Over 13 values, with a standard error of about 2.3. In 9, the form is shallow in r²SCAN, and may ionise in a larger cell. In 13, the form is of a sort that in HSE06 is almost never as stable as charge +1, except in Ga-rich films with no In. In 2, the form leaves a lasting rearrangement of the film. In 8, the form lies over another that a wider search found at its site.", "r²SCAN": 21.0, "LAK": 21.4, "HSE06": 21.7}, {"member": "In:Ga:Zn = 2:3:1, cooled at 10 K/ps", "note": "Over 4 values, with a standard error of about 7.7. In 4, the form is of a sort that in HSE06 is almost never as stable as charge +1, except in Ga-rich films with no In. In 2, the form is shallow in r²SCAN, and may ionise in a larger cell. In 1, the form lies over another that a wider search found at its site. In 1, the form leaves a lasting rearrangement of the film.", "r²SCAN": 30.1, "LAK": 30.8, "HSE06": 30.9}], "agreement": {"margin": 10.9, "all methods": {"on_each_member's_sign": {"agree": 3, "disagree": 0}, "on_each_pair's_order": {"agree": 1, "disagree": 0, "too_close_to_tell": 2}}, "LAK against r²SCAN": {"on_each_member's_sign": {"agree": 3, "disagree": 0}, "on_each_pair's_order": {"agree": 1, "disagree": 0, "too_close_to_tell": 2}, "mean_difference": 0.467, "mean_absolute_difference_as_percent_of_the_mean_size": 2.0, "mean_absolute_difference_in_changes_between_members_as_percent_of_their_mean_size": null}, "HSE06 against r²SCAN": {"on_each_member's_sign": {"agree": 3, "disagree": 0}, "on_each_pair's_order": {"agree": 1, "disagree": 0, "too_close_to_tell": 2}, "mean_difference": 0.633, "mean_absolute_difference_as_percent_of_the_mean_size": 2.7, "mean_absolute_difference_in_changes_between_members_as_percent_of_their_mean_size": null}}}, {"quantity": "the mean over a film of the size of ⁷¹Ga's C_Q at a metal with a share of the trapped electrons at charge −1 (with two electrons trapped on metals), in MHz", "methods_and_checks": ["Plane-wave PAW DFT in VASP 6.6.1, with the potentials In_d, Ga_d_GW, Zn, O and H, at 450 eV, in a periodic amorphous cell of about 72 metal atoms, made self-consistent at the one k-point (¼, ¼, ¼). Each run begins with a rough one in PBEsol, which in a charged cell gives a BRMIX warning, as it starts from neutral atoms. Every run is a single point at a structure that r²SCAN relaxed in our DFT code, in a cell that a learned potential had quenched. A defect's structure is a minimum from a search about one site. It needn't be the lowest there, nor its charge the stable one. The cell has one defect for about 100 O, and a uniform background cancels any charge. Its O are matched to the perfect film's by the least movement, which also names any vacant site, and a distance from the defect is from the nearest of that site and its H. r²SCAN and LAK are meta-GGAs, and HSE06 is a screened hybrid. A quadrupole coupling, as NMR sees it, is C_Q = eQV_zz/h, where V_zz is the largest principal value in size of the electric field gradient at the nucleus, with the atoms at rest and no spin. η is that tensor's asymmetry, from 0 to 1, and near 1 the sign of C_Q means little. Q is 2.85783 for ²H, −25.58 for ¹⁷O, 772 for ¹¹⁵In, 107 for ⁷¹Ga and 122 for ⁶⁷Zn, in mb (Pyykkö, Mol. Phys. 116, 1328, 2018), the last good to 8%. The cores are frozen, so their polarisation is left out. The atoms described are any H, any hydroxyl's O, the nearest metal to any H on metal and, where electrons are trapped, the nearby metal or pair of metals whose spheres gain most s electrons in r²SCAN. Beside an H, those must also match the metals that hold the electrons in our DFT code. If that leaves no O or no metal, the most changed one is added, which is that within 4 Å whose 1s level the defect moves most, up or down. In, Ga and Zn count as bonded to O within 2.65, 2.35 and 2.5 Å, and to H within 2.45, 2.2 and 2.25, and H to O within 1.3. Against PySCF's r²SCAN with all electrons in 11 small molecules, the gradients at In, Ga and Zn were on average 10 to 12% too small with the usual potentials, and 2 to 4% with semicore ones, which free the next s and p shells. With either they were about 4% too small at O, and 3% too large at H. In four cells of amorphous InGaZnO₄, semicore potentials raised In's by 10%, Ga's by 9% and Zn's by 4%. No value here is corrected for that. In five defects' cells with the usual potentials, a cutoff of 600 eV or four k-points moved an element's in r²SCAN by under 1% on average. No larger cell was tried, and no second code has repeated a film. Against seven measured couplings of Zn, Ga and O in crystalline oxides and hydroxides, r²SCAN's median miss was 20%, which misses our bar of 15%, LAK's 20% and HSE06's 18%. r²SCAN's were 20 to 26% too small at three Ga, 43% at the one Zn, and up to 17% too large at three O. With semicore potentials, which we tried afterwards, its median miss was 18%. We found none at In or H, or in a film. Sites with no such form, which can be most of them, give no value. Two sites that lead to one form count once, and a quantity is over those that have it in all its methods. The methods share their atoms, so they can agree on a difference that is only the sample's scatter."], "members": [{"member": "In:Ga:Zn = 2:1:1, cooled at 10 K/ps", "note": "Over 21 values, with a standard error of about 1.4. In 12, the form lies over another that a wider search found at its site. In 21, the form is of a sort that in HSE06 is almost never as stable as charge +1, except in Ga-rich films with no In. In 13, the form is shallow in r²SCAN, and may ionise in a larger cell. In 2, the form relaxes to another structure in HSE06. In 3, the form leaves a lasting rearrangement of the film.", "r²SCAN": 21.1, "LAK": 22.1, "HSE06": 22.0}, {"member": "In:Ga:Zn = 2:3:1, cooled at 10 K/ps", "note": "Over 24 values, with a standard error of about 1.6. In 10, the form is shallow in r²SCAN, and may ionise in a larger cell. In 13, the form lies over another that a wider search found at its site. In 24, the form is of a sort that in HSE06 is almost never as stable as charge +1, except in Ga-rich films with no In. In 2, the form leaves a lasting rearrangement of the film. In 1, the form relaxes to another structure in HSE06.", "r²SCAN": 20.7, "LAK": 21.9, "HSE06": 21.7}], "agreement": {"margin": 2.2, "all methods": {"on_each_member's_sign": {"agree": 2, "disagree": 0}, "on_each_pair's_order": {"agree": 0, "disagree": 0, "too_close_to_tell": 1}}, "LAK against r²SCAN": {"on_each_member's_sign": {"agree": 2, "disagree": 0}, "on_each_pair's_order": {"agree": 0, "disagree": 0, "too_close_to_tell": 1}, "mean_difference": 1.1, "mean_absolute_difference_as_percent_of_the_mean_size": 5.3, "mean_absolute_difference_in_changes_between_members_as_percent_of_their_mean_size": null}, "HSE06 against r²SCAN": {"on_each_member's_sign": {"agree": 2, "disagree": 0}, "on_each_pair's_order": {"agree": 0, "disagree": 0, "too_close_to_tell": 1}, "mean_difference": 0.95, "mean_absolute_difference_as_percent_of_the_mean_size": 4.5, "mean_absolute_difference_in_changes_between_members_as_percent_of_their_mean_size": null}}}, {"quantity": "the mean over a film of the size of ⁷¹Ga's C_Q at the nearest metal to an H on metal at charge +1, in MHz", "methods_and_checks": ["Plane-wave PAW DFT in VASP 6.6.1, with the potentials In_d, Ga_d_GW, Zn, O and H, at 450 eV, in a periodic amorphous cell of about 72 metal atoms, made self-consistent at the one k-point (¼, ¼, ¼). Each run begins with a rough one in PBEsol, which in a charged cell gives a BRMIX warning, as it starts from neutral atoms. Every run is a single point at a structure that r²SCAN relaxed in our DFT code, in a cell that a learned potential had quenched. A defect's structure is a minimum from a search about one site. It needn't be the lowest there, nor its charge the stable one. The cell has one defect for about 100 O, and a uniform background cancels any charge. Its O are matched to the perfect film's by the least movement, which also names any vacant site, and a distance from the defect is from the nearest of that site and its H. r²SCAN and LAK are meta-GGAs, and HSE06 is a screened hybrid. A quadrupole coupling, as NMR sees it, is C_Q = eQV_zz/h, where V_zz is the largest principal value in size of the electric field gradient at the nucleus, with the atoms at rest and no spin. η is that tensor's asymmetry, from 0 to 1, and near 1 the sign of C_Q means little. Q is 2.85783 for ²H, −25.58 for ¹⁷O, 772 for ¹¹⁵In, 107 for ⁷¹Ga and 122 for ⁶⁷Zn, in mb (Pyykkö, Mol. Phys. 116, 1328, 2018), the last good to 8%. The cores are frozen, so their polarisation is left out. The atoms described are any H, any hydroxyl's O, the nearest metal to any H on metal and, where electrons are trapped, the nearby metal or pair of metals whose spheres gain most s electrons in r²SCAN. Beside an H, those must also match the metals that hold the electrons in our DFT code. If that leaves no O or no metal, the most changed one is added, which is that within 4 Å whose 1s level the defect moves most, up or down. In, Ga and Zn count as bonded to O within 2.65, 2.35 and 2.5 Å, and to H within 2.45, 2.2 and 2.25, and H to O within 1.3. Against PySCF's r²SCAN with all electrons in 11 small molecules, the gradients at In, Ga and Zn were on average 10 to 12% too small with the usual potentials, and 2 to 4% with semicore ones, which free the next s and p shells. With either they were about 4% too small at O, and 3% too large at H. In four cells of amorphous InGaZnO₄, semicore potentials raised In's by 10%, Ga's by 9% and Zn's by 4%. No value here is corrected for that. In five defects' cells with the usual potentials, a cutoff of 600 eV or four k-points moved an element's in r²SCAN by under 1% on average. No larger cell was tried, and no second code has repeated a film. Against seven measured couplings of Zn, Ga and O in crystalline oxides and hydroxides, r²SCAN's median miss was 20%, which misses our bar of 15%, LAK's 20% and HSE06's 18%. r²SCAN's were 20 to 26% too small at three Ga, 43% at the one Zn, and up to 17% too large at three O. With semicore potentials, which we tried afterwards, its median miss was 18%. We found none at In or H, or in a film. Sites with no such form, which can be most of them, give no value. Two sites that lead to one form count once, and a quantity is over those that have it in all its methods. The methods share their atoms, so they can agree on a difference that is only the sample's scatter."], "members": [{"member": "In:Ga:Zn = 2:1:1, cooled at 10 K/ps", "note": "Over 8 values, with a standard error of about 2.3.", "r²SCAN": 18.5, "LAK": 18.6, "HSE06": 19.3}, {"member": "In:Ga:Zn = 2:3:1, cooled at 10 K/ps", "note": "Over 20 values, with a standard error of about 1.7. In 7, the form leaves a lasting rearrangement of the film.", "r²SCAN": 18.9, "LAK": 18.9, "HSE06": 19.5}], "agreement": {"margin": 3.3, "all methods": {"on_each_member's_sign": {"agree": 2, "disagree": 0}, "on_each_pair's_order": {"agree": 0, "disagree": 0, "too_close_to_tell": 1}}, "LAK against r²SCAN": {"on_each_member's_sign": {"agree": 2, "disagree": 0}, "on_each_pair's_order": {"agree": 0, "disagree": 0, "too_close_to_tell": 1}, "mean_difference": 0.05, "mean_absolute_difference_as_percent_of_the_mean_size": 0.3, "mean_absolute_difference_in_changes_between_members_as_percent_of_their_mean_size": null}, "HSE06 against r²SCAN": {"on_each_member's_sign": {"agree": 2, "disagree": 0}, "on_each_pair's_order": {"agree": 0, "disagree": 0, "too_close_to_tell": 1}, "mean_difference": 0.7, "mean_absolute_difference_as_percent_of_the_mean_size": 3.7, "mean_absolute_difference_in_changes_between_members_as_percent_of_their_mean_size": null}}}, {"quantity": "the mean over a film of the size of ⁷¹Ga's C_Q at the nearest metal to an H on metal at charge −1 (with two electrons trapped on metals), in MHz", "methods_and_checks": ["Plane-wave PAW DFT in VASP 6.6.1, with the potentials In_d, Ga_d_GW, Zn, O and H, at 450 eV, in a periodic amorphous cell of about 72 metal atoms, made self-consistent at the one k-point (¼, ¼, ¼). Each run begins with a rough one in PBEsol, which in a charged cell gives a BRMIX warning, as it starts from neutral atoms. Every run is a single point at a structure that r²SCAN relaxed in our DFT code, in a cell that a learned potential had quenched. A defect's structure is a minimum from a search about one site. It needn't be the lowest there, nor its charge the stable one. The cell has one defect for about 100 O, and a uniform background cancels any charge. Its O are matched to the perfect film's by the least movement, which also names any vacant site, and a distance from the defect is from the nearest of that site and its H. r²SCAN and LAK are meta-GGAs, and HSE06 is a screened hybrid. A quadrupole coupling, as NMR sees it, is C_Q = eQV_zz/h, where V_zz is the largest principal value in size of the electric field gradient at the nucleus, with the atoms at rest and no spin. η is that tensor's asymmetry, from 0 to 1, and near 1 the sign of C_Q means little. Q is 2.85783 for ²H, −25.58 for ¹⁷O, 772 for ¹¹⁵In, 107 for ⁷¹Ga and 122 for ⁶⁷Zn, in mb (Pyykkö, Mol. Phys. 116, 1328, 2018), the last good to 8%. The cores are frozen, so their polarisation is left out. The atoms described are any H, any hydroxyl's O, the nearest metal to any H on metal and, where electrons are trapped, the nearby metal or pair of metals whose spheres gain most s electrons in r²SCAN. Beside an H, those must also match the metals that hold the electrons in our DFT code. If that leaves no O or no metal, the most changed one is added, which is that within 4 Å whose 1s level the defect moves most, up or down. In, Ga and Zn count as bonded to O within 2.65, 2.35 and 2.5 Å, and to H within 2.45, 2.2 and 2.25, and H to O within 1.3. Against PySCF's r²SCAN with all electrons in 11 small molecules, the gradients at In, Ga and Zn were on average 10 to 12% too small with the usual potentials, and 2 to 4% with semicore ones, which free the next s and p shells. With either they were about 4% too small at O, and 3% too large at H. In four cells of amorphous InGaZnO₄, semicore potentials raised In's by 10%, Ga's by 9% and Zn's by 4%. No value here is corrected for that. In five defects' cells with the usual potentials, a cutoff of 600 eV or four k-points moved an element's in r²SCAN by under 1% on average. No larger cell was tried, and no second code has repeated a film. Against seven measured couplings of Zn, Ga and O in crystalline oxides and hydroxides, r²SCAN's median miss was 20%, which misses our bar of 15%, LAK's 20% and HSE06's 18%. r²SCAN's were 20 to 26% too small at three Ga, 43% at the one Zn, and up to 17% too large at three O. With semicore potentials, which we tried afterwards, its median miss was 18%. We found none at In or H, or in a film. Sites with no such form, which can be most of them, give no value. Two sites that lead to one form count once, and a quantity is over those that have it in all its methods. The methods share their atoms, so they can agree on a difference that is only the sample's scatter."], "members": [{"member": "In:Ga:Zn = 2:1:1, cooled at 10 K/ps", "note": "Over 10 values, with a standard error of about 1.7. In 9, the form is shallow in r²SCAN, and may ionise in a larger cell. In 2, the form leaves a lasting rearrangement of the film. In 8, the form lies over another that a wider search found at its site. In 10, the form is of a sort that in HSE06 is almost never as stable as charge +1, except in Ga-rich films with no In. In 3, the form relaxes to another structure in HSE06.", "r²SCAN": 20.5, "LAK": 20.6, "HSE06": 21.4}, {"member": "In:Ga:Zn = 2:3:1, cooled at 10 K/ps", "note": "Over 21 values, with a standard error of about 1.9. In 12, the form is shallow in r²SCAN, and may ionise in a larger cell. In 12, the form lies over another that a wider search found at its site. In 21, the form is of a sort that in HSE06 is almost never as stable as charge +1, except in Ga-rich films with no In. In 4, the form leaves a lasting rearrangement of the film. In 1, the form relaxes to another structure in HSE06.", "r²SCAN": 21.7, "LAK": 21.7, "HSE06": 22.3}], "agreement": {"margin": 2.6, "all methods": {"on_each_member's_sign": {"agree": 2, "disagree": 0}, "on_each_pair's_order": {"agree": 0, "disagree": 0, "too_close_to_tell": 1}}, "LAK against r²SCAN": {"on_each_member's_sign": {"agree": 2, "disagree": 0}, "on_each_pair's_order": {"agree": 0, "disagree": 0, "too_close_to_tell": 1}, "mean_difference": 0.05, "mean_absolute_difference_as_percent_of_the_mean_size": 0.2, "mean_absolute_difference_in_changes_between_members_as_percent_of_their_mean_size": null}, "HSE06 against r²SCAN": {"on_each_member's_sign": {"agree": 2, "disagree": 0}, "on_each_pair's_order": {"agree": 0, "disagree": 0, "too_close_to_tell": 1}, "mean_difference": 0.75, "mean_absolute_difference_as_percent_of_the_mean_size": 3.6, "mean_absolute_difference_in_changes_between_members_as_percent_of_their_mean_size": null}}}]}